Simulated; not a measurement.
{"formula": "LiTaO3", "space_group": "R3c", "property": "a dopant's or impurity's charge states, levels and formation energy", "of": {"defect": "C on Ta's site"}, "series": ["Guests on Ta's site in LiTaO3 (R3c)", "C on Ta's site in different crystals"], "results": {"r²SCAN": {"method": {"name": "r²SCAN supercell at one k-point, searched from several starting structures in PBEsol, corrected for its size, and set against HSE06's band edges, with the energies of the states that are stable or nearly so from a larger supercell of 190 atoms", "program": "VASP 6.6.1 for the supercells and the alignment of the band edges, and our DFT code for the host's permittivities, gap in HSE06 and competing phases, with our own scripts for the search, the relaxations and the size correction", "known_error": "As it's run here, 23 levels of single acceptors were 0.20 eV from measured ones on average, or 48% of their mean depth, and mostly too deep. It gave no value for 1 more, which may be the harder ones. The tests of the method as it's run here weren't blind: the calculation, and our rules for which values count, were refined after results on those cases had been seen, though nothing was fitted to them. With earlier builds and no larger supercell, a blind test missed our pass mark on 15 acceptors, whose depths were 0.20 eV from measured ones on average (75% of the mean depth), and mostly too large. Formation energies were checked only for 8 interstitial 3d metals in Si, and were 0.43 eV (16%) from measured ones on average, and mostly too low.", "formation_energies": "They are VASP's, all lowered by 0.12 eV, which is our DFT code's difference from it on single points at a charge of −1, each with its own elements. That is because VASP's PAW files here are lighter."}, "values": {"host_band_gap_in_HSE06_eV": 5.44, "stable_charges": [3, -1], "transition_levels": [{"charges": "+3/-1", "above_valence_band_eV": 1.69, "below_conduction_band_eV": 3.75}], "formation_energy_with_fermi_level_at_valence_band_top_eV": {"+3": -1.74, "+2": 0.35, "-1": 5.02}, "formation_energy_with_fermi_level_in_mid_gap_eV": 2.3, "growth_for_these_energies": {"favours_the_defect": "most", "chemical_potentials_from_elements_at_0_K_eV": {"C": -2.21, "Ta": -8.12}, "in_equilibrium_with": ["O₂ gas at 1000 K and 1 bar", "solid Li₂CO₃ from the Materials Project", "solid LiTa₃O₈ from the Materials Project"]}, "further_charges_may_be_stable": true}, "bader_charges": {"method": "Bader's partition of r²SCAN's density in our DFT code, on VASP's structures and spins, in units of e. They are usually much smaller than formal charges.", "by_the_cell's_charge": {"+3": {"guest": 2.33, "atom_that_it_replaces": 3.05, "nearest_neighbours": [{"element": "O", "count": 3, "mean_charge": -1.3, "in_the_perfect_crystal": -1.32}]}, "−1": {"guest": 2.32, "atom_that_it_replaces": 3.05, "nearest_neighbours": [{"element": "O", "count": 3, "mean_charge": -1.31, "in_the_perfect_crystal": -1.32}]}}}, "second_code": {"method": "Our DFT code repeated the stable states in r²SCAN as single points on VASP's structures and spins, with its own PAW files and its own energies of the elements. It then searched each for a lower electronic state, with the spin free and the atoms held. The structures, the band edges, any change in a larger supercell and any hydrogen-like estimate are taken from the first calculation, so those aren't checked.", "levels_above_valence_band": {"(+3/−1)": {"VASP_eV": 1.69, "dft_eV": 1.7, "difference_as_percent_of_the_gap": 0.1}}, "formation_energy_from_the_elements_in_mid_gap": {"VASP_eV": 8.34, "dft_eV": 8.21, "difference_as_percent": -1.5}, "search_by_charge": {"+3": "It found no state more than 0.05 eV lower.", "−1": "It found no state more than 0.05 eV lower."}}, "g0w0": {"method": "Our DFT code ran G₀W₀ from r²SCAN, without spin–orbit coupling, on the host's own cell, with a k-mesh of 3×3×3, and on the defect's closed shells, with the supercell's 80 sites and one k-point. A closed shell's quasiparticle gives the level with the atoms held, and our own code corrects that for the cell's size, taking its charge as a point. VASP's energy of the relaxation that follows is added where an electron leaves, and subtracted where one arrives. A level that takes several electrons at once is the mean of its steps. These levels weren't converged in the cell's size or checked against measurements, and a d or f level can depend strongly on the functional from which G₀W₀ starts.", "host's_gap_eV": 5.8, "levels": {"(+3/−1)": {"r²SCAN's_level_as_percent_of_HSE06's_gap": 31, "G₀W₀'s_level_above_its_valence_band_eV": 1.78, "as_percent_of_its_gap": 31, "steps": [{"from_charge": 3, "to_charge": 2, "G₀W₀'s_level_with_the_atoms_held_eV": 5.39, "r²SCAN's_relaxation_energy_eV": 2.89, "change_in_a_larger_supercell_eV": 0.01}, {"from_charge": 1, "to_charge": 2, "G₀W₀'s_level_with_the_atoms_held_eV": 0.7, "r²SCAN's_relaxation_energy_eV": 1.88, "change_in_a_larger_supercell_eV": 0.06}, {"from_charge": 1, "to_charge": 0, "G₀W₀'s_level_with_the_atoms_held_eV": 5.67, "r²SCAN's_relaxation_energy_eV": 4.64, "change_in_a_larger_supercell_eV": -0.04}, {"from_charge": -1, "to_charge": 0, "G₀W₀'s_level_with_the_atoms_held_eV": 0.26, "r²SCAN's_relaxation_energy_eV": 0.75, "change_in_a_larger_supercell_eV": -0.01}]}}}}, "HSE06": {"method": {"name": "HSE06 supercell at one k-point, with the atoms relaxed from where r²SCAN left them after a search in PBEsol, and corrected for its size, with r²SCAN's changes of energy in a larger supercell of 190 atoms", "program": "Our DFT code, after the semilocal runs in VASP 6.6.1, with our own scripts for the search, the relaxations and the size correction", "known_error": "As it's run here, 22 levels of single acceptors were 0.12 eV from measured ones on average, or 29% of their mean depth. It gave no value for 2 more, which may be the harder ones. The tests of the method as it's run here weren't blind: the calculation, and our rules for which values count, were refined after results on those cases had been seen, though nothing was fitted to them."}, "values": {"host_band_gap_eV": 5.43, "stable_charges": [3, -1], "transition_levels": [{"charges": "+3/-1", "above_valence_band_eV": 1.81, "below_conduction_band_eV": 3.62}], "further_charges_may_be_stable": true}}, "DD-RSH-CAM": {"method": {"name": "DD-RSH-CAM supercell at one k-point, with the atoms relaxed from where r²SCAN left them after a search in PBEsol, and corrected for its size, with r²SCAN's changes of energy in a larger supercell of 190 atoms", "program": "Our DFT code, after the semilocal runs in VASP 6.6.1, with our own scripts for the search, the relaxations and the size correction", "known_error": "As it's run here, 20 levels of single acceptors were 0.53 eV from measured ones on average, or 122% of their mean depth, and mostly too deep. We count that as a miss. It gave no value for 4 more, which may be the harder ones. The tests of the method as it's run here weren't blind: the calculation, and our rules for which values count, were refined after results on those cases had been seen, though nothing was fitted to them."}, "values": {"host_band_gap_eV": 6.54, "stable_charges": [3, -1], "transition_levels": [{"charges": "+3/-1", "above_valence_band_eV": 2.61, "below_conduction_band_eV": 3.93}], "further_charges_may_be_stable": true}}}, "formation_energy_from_the_elements_in_mid_gap": {"about": "The guest comes from its element at 0 K, and any atom that it replaces returns to its own, so no compound limits their chemical potentials. The Fermi level is in the middle of HSE06's gap, and each method has its own lowest charge there. The elements have r²SCAN's structures and magnetic orders in each method, but for weak moments and moves worth under 0.05 eV, and any change that r²SCAN found in a larger supercell is added in each. Unless it's noted otherwise, the r²SCAN and rev-vdW-DF2 values are VASP's, shifted by our DFT code's difference from it on single points in r²SCAN. The HSE06 value comes from the same code and supercells as its levels, with no dispersion forces. The rev-vdW-DF2 value comes from single points in VASP on r²SCAN's structures and spins, at each charge within 0.5 eV of the lowest in r²SCAN. HSE06's and rev-vdW-DF2's formation energies haven't been checked against measurements. HSE06's value rests on elemental Ta, and a hybrid is poorly suited to a metal with partly filled d bands.", "r²SCAN": {"program": "VASP, shifted towards our DFT code", "charge": -1, "energy_eV": 8.21}, "HSE06": {"program": "our DFT code", "charge": -1, "energy_eV": 7.88, "by_charge_with_fermi_level_at_valence_band_top_eV": {"+3": 3.37, "−1": 10.59}}, "rev-vdW-DF2": {"program": "VASP, shifted towards our DFT code", "charge": -1, "energy_eV": 7.72}, "agreement": {"on_the_sign": "they agree", "spread_eV": 0.49, "spread_as_percent_of_the_mean_size": 6}}, "explaining_quantities": {"about": "These are for the first supercell, and the charges that came out stable, except those whose energy is only an estimate. Each functional relaxes from the last one's structure, and stops once it's predicted to gain under 8 meV more (16 in r²SCAN, after its first step), so distances may be a few hundredths of an Å off its own minimum, or still the last one's. One k-point can split bonds that should be equal, by as much as 6% for a soft centre in a narrow gap, and so a splitting of that size doesn't show a real distortion. A guest's move off its site may be false too. Orbitals are Kohn–Sham ones at the supercell's one k-point, which misses the band edges, and count from that functional's own valence-band top with no correction for the cell's charge, so they aren't transition levels. The nearest atoms needn't all be bonded.", "host_band_edges_on_r²SCAN's_structure_with_the_mean_potentials_aligned": {"r²SCAN": {"valence_band_top_eV": 0.0, "conduction_band_bottom_eV": 4.33}, "HSE06": {"valence_band_top_eV": -0.72, "conduction_band_bottom_eV": 4.71}}, "host_static_permittivity_in_r²SCAN_principal_values": [34.2, 39.5, 39.5], "r²SCAN": {"moments_and_shares": "within VASP's atomic spheres", "nearest_atoms_of_the_replaced_atom_Å": {"O": [1.92, 1.92, 1.92, 2.06, 2.07, 2.07]}, "by_charge": {"+3": {"nearest_atoms_Å": {"O": [1.3, 1.3, 1.31, 2.8, 2.87, 2.89]}, "guest_off_its_site_Å": 1.14, "largest_move_of_a_host_atom_Å": 1.66, "the_cell's_moment_μB": 0, "highest_filled_orbital": {"eV": 1.13, "percent_on_the_guest": 0}, "lowest_empty_orbital": {"eV": 4.08, "percent_on_the_guest": 0}}, "-1": {"nearest_atoms_Å": {"O": [1.3, 1.3, 1.31, 2.91, 2.91, 2.92]}, "guest_off_its_site_Å": 1.1, "largest_move_of_a_host_atom_Å": 0.65, "the_cell's_moment_μB": 0, "highest_filled_orbital": {"eV": 0.24, "percent_on_the_guest": 0}, "lowest_empty_orbital": {"eV": 4.47, "percent_on_the_guest": 0}}}}, "HSE06": {"moments_and_shares": "Hirshfeld's and Voronoi's, in our DFT code", "nearest_atoms_of_the_replaced_atom_Å": {"O": [1.91, 1.91, 1.91, 2.06, 2.06, 2.07]}, "by_charge": {"+3": {"nearest_atoms_Å": {"O": [1.29, 1.29, 2.82, 2.88], "Li": [2.88]}, "guest_off_its_site_Å": 1.15, "largest_move_of_a_host_atom_Å": 1.68, "the_cell's_moment_μB": 0, "highest_filled_orbital": {"eV": 1.11, "percent_on_the_guest": 0}, "lowest_empty_orbital": {"eV": 5.38, "percent_on_the_guest": 0}}, "-1": {"nearest_atoms_Å": {"O": [1.29, 1.29, 1.29, 2.92, 2.92], "Li": [2.9]}, "guest_off_its_site_Å": 1.1, "largest_move_of_a_host_atom_Å": 0.66, "the_cell's_moment_μB": 0, "highest_filled_orbital": {"eV": 0.19, "percent_on_the_guest": 0}, "lowest_empty_orbital": {"eV": 5.63, "percent_on_the_guest": 0}}}}, "DD-RSH-CAM": {"moments_and_shares": "Hirshfeld's and Voronoi's, in our DFT code", "nearest_atoms_of_the_replaced_atom_Å": {"O": [1.9, 1.9, 1.91, 2.06, 2.06, 2.06]}, "by_charge": {"+3": {"nearest_atoms_Å": {"O": [1.27, 1.27, 2.88, 2.88], "Li": [2.85]}, "guest_off_its_site_Å": 1.18, "largest_move_of_a_host_atom_Å": 1.73, "the_cell's_moment_μB": 0, "highest_filled_orbital": {"eV": 1.16, "percent_on_the_guest": 0}, "lowest_empty_orbital": {"eV": 6.56, "percent_on_the_guest": 0}}, "-1": {"nearest_atoms_Å": {"O": [1.27, 1.27, 1.27, 2.91, 2.91], "Li": [2.88]}, "guest_off_its_site_Å": 1.13, "largest_move_of_a_host_atom_Å": 0.71, "the_cell's_moment_μB": 0, "highest_filled_orbital": {"eV": 0.23, "percent_on_the_guest": 0}, "lowest_empty_orbital": {"eV": 6.75, "percent_on_the_guest": 0}}}}}, "structure": {"host": {"relaxed_in": "r²SCAN", "relaxed_by": "our DFT code", "cell": {"a": 5.137, "c": 13.801}, "sites": [["Li", "6a", 0, 0, 0], ["Ta", "6a", 0, 0, 0.2171], ["O", "18b", 0.0471, 0.3436, 0.286]], "starting_structure": "a measured one from the Crystallography Open Database"}, "defect_in_r²SCAN": {"supercell_vectors_Å": [[5.137, -8.898, 0.0], [-5.137, -8.898, 0.0], [-5.137, -2.966, -9.201]], "the_16_nearest_atoms_from_the_guest_by_charge_Å": {"+3": [["O", -0.54, 1.18, -0.01], ["O", -0.74, -1.07, -0.03], ["O", 1.3, -0.11, 0.05], ["O", 0.07, -0.06, -2.79], ["O", -1.9, 0.03, 2.15], ["O", 0.95, 1.04, -2.53], ["Li", 0.02, -0.01, 2.9], ["O", 0.95, -1.7, 2.18], ["Li", -2.54, 1.46, 0.43], ["O", 1.01, 1.68, 2.22], ["O", 0.75, -1.34, -2.56], ["Li", 0.02, -2.96, 0.41], ["Li", 2.58, 1.49, 0.45], ["Ta", 2.55, -1.49, 1.16], ["Ta", -2.59, -1.47, 1.19], ["Ta", 0.05, 3.0, 1.21]], "-1": [["O", -0.56, 1.17, 0.01], ["O", 1.3, -0.11, 0.01], ["O", -0.74, -1.07, 0.01], ["O", -1.93, 0.04, 2.18], ["O", 1.0, 1.64, 2.18], ["O", 0.93, -1.69, 2.18], ["Li", 0.0, -0.01, 2.92], ["Li", 2.53, 1.48, 0.5], ["Li", -2.55, 1.44, 0.51], ["Li", 0.02, -2.94, 0.5], ["O", 0.92, 1.43, -2.53], ["O", 0.78, -1.52, -2.53], ["O", -1.71, 0.08, -2.53], ["Ta", 0.04, 2.99, 1.22], ["Ta", 2.57, -1.55, 1.23], ["Ta", -2.62, -1.46, 1.22]]}}}, "notes": {"on all the methods": ["Charges from +3 to −1 were calculated, in a supercell of 80 atoms whose images lie 10.3 Å apart. There, at one mean-value k-point, away from Γ, VASP relaxed 87 defect structures with PBEsol, and then, with r²SCAN, the best at each charge that the defect held. A relaxation stops, often at its first step in the second functional, once it is predicted to gain under 4 meV more in the first or 8 meV in the second (16 after its first step), and that gain is counted. One that runs out of steps may have up to 50 meV left. The size correction (after Kumagai and Oba) uses a static permittivity of 34 to 39 by axis. Of the structures in PBEsol, 48 began from random distortions, at charges of +3, +2, 0 and −1. Where PBEsol left other forms near the best there, the lowest few were relaxed in r²SCAN too. Last, four in PBEsol began from the best structure of a nearby charge. That stage found no clearly lower state that is counted.", "The search didn't go past a charge of +3, at which two O are bonded to each other. Such a state can often take a further hole, so a higher charge may be stable.", "This C has no valence electron left to give once the defect's charge is −1, so at +3 the further holes are on the host's atoms.", "Only the nearest neighbours are listed, so longer bonds may be left out.", "Every value leaves out spin–orbit coupling, which in r²SCAN narrows the host's gap by 0.12 eV (3%).", "The host was relaxed with its symmetry kept. On a coarser k-mesh that both codes took, VASP's gap with the supercell's PAW files differs from our DFT code's in HSE06 by −0.098 eV (−1.8%), and in DD-RSH-CAM by −0.198 eV (−3.0%). The conduction-band bottom is set by our DFT code's gap, so depths below it from VASP's cells would change by as much against VASP's own.", "DD-RSH-CAM's share of exact exchange comes from the electronic permittivity in r²SCAN, and wasn't made self-consistent. Fitted to the screening in the random-phase approximation on r²SCAN's bands, its inverse range is 1.42 Å⁻¹.", "The search can still miss a lower structure. In 91 settled defects of a random sample, twelve further random starting structures at each charge that they held lowered the least energy at some Fermi level by over 0.1 eV in 11, in r²SCAN's first supercell. The median of those falls was 0.4 eV (17% of the gap), and the largest 1.9 eV. Counting unstable charges too, 27 of 424 states fell by over 0.1 eV. This record's values include no such further random structures.", "To scale any error here, 0.1 eV is 1.8% of this crystal's gap in HSE06. The tests and other runs of ours that the methods' notes cite mostly used earlier builds of the programs."], "on r²SCAN": ["Aligned by the mean electrostatic potential, HSE06's valence-band top lies 0.72 eV below r²SCAN's, and its conduction-band bottom 0.38 eV above r²SCAN's, whose gap is 4.33 eV with the supercell's settings. Unless it is said below, a deep level stays put while those edges move, so its depth changes by that edge's shift.", "With r²SCAN, VASP also relaxed the states that are stable or nearly so in a larger supercell, of 190 atoms whose images lie 13.7 Å apart, and corrected them likewise. That changed their energies by −0.08 eV at +3, −0.08 eV at +2, −0.02 eV at +1, −0.06 eV at 0, −0.05 eV at 0 with the hole trapped and −0.08 eV at −1. The results include those changes, while the structures and the relaxation that follows a capture are the first cell's. Any other charge takes the change of the nearest one that was repeated without a trapped carrier. Counting from the valence-band top, the first cell alone gave (+3/−1) at 1.69 eV.", "The level (+3/−1) takes more than one electron at once (negative U), and there the charge +2 lies 0.40 eV higher, +1 lies 1.47 eV higher and 0 lies 0.17 eV higher with its hole self-trapped (and its self-interaction taken out).", "At a charge of −1, it has 3 O at 1.30 Å, where Ta had 6 O at 1.91 to 2.07 Å (of which 3 O are now 3.05 Å away), and lies 1.1 Å off the site. At a charge of +3, it has 3 O at 1.30 Å, where Ta had 6 O at 1.91 to 2.07 Å (of which 3 O are now 2.80 to 2.99 Å away), and lies 1.1 Å off the site, and one O atom has moved 1.7 Å off its site, and two O have formed a bond of 1.43 Å.", "The following capture's numbers are only for information, and aren't settled, since one of its two states is never stable. At a charge of 0 the defect can capture an electron from the conduction-band bottom, which frees 3.92 eV. The atoms then move, by 3.3 amu^½ Å in mass-weighted distance, and give 1.50 eV to phonons, so the emission peaks at 2.42 eV. Of that relaxation, 0.37 eV is the correction for the cell's size, mostly for the ions' polarisation beyond it. The motion and its forces are only those within the cell. By the forces that set off that motion, the phonons' mean energy is 64 meV, and so the Huang–Rhys factor is 23. That makes the band 0.73 eV wide at half its height in the cold, and 0.79 eV at 300 K. The two states' parabolas cross 0.98 eV up, which is the classical barrier to capture without light. Any error in HSE06's gap passes into these energies. This capture is at the level (0/−1), 1.52 eV above the valence-band top and 3.92 eV below the conduction-band bottom. That isn't among the levels above, since the state at a charge of 0 misses being stable by 0.17 eV where it comes nearest. In that state the hole traps itself. 72% of its orbital is on one O, with 11% on another O nearby. The first O's bond to Ta, of 1.80 Å, lengthens by 0.18 Å, and its 2 bonds to Li, of 1.88 to 1.94 Å, lengthen by 0.04 Å.", "With the Fermi level at the valence-band top, the formation energy is 3.11 eV at a charge of +1 and 3.50 eV at 0. By these runs those charges are never stable.", "O₂ is taken as no richer than at 1000 K and 1 bar, and all else is at 0 K. With the Fermi level less than 0.58 eV above the valence-band top, or less than 0.41 eV below the conduction-band bottom, its energy is below zero, so it would form until it had pushed the Fermi level back.", "In such a compound of Ta, HSE06's gap may be too wide as well as too narrow, and the levels' depths err with it. The edges' error also passes into the formation energies of charged states, and of those with a shallow or localised carrier.", "At a charge of +3, some of the holes are in a bond between the host's own O atoms. In r²SCAN the lowest such bond that we found in the perfect crystal, calculated likewise, has its own level (+2/0) 0.78 eV above the valence-band top. To move two of the defect's holes into one far away would cost 3.29 eV at +3. The perfect crystal wasn't tried with several such bonds, which may attract each other, so a level at which a second one forms may still be the host's.", "The chemical potentials rest on energies at 0 K in r²SCAN, by our DFT code, of the elements, the host and any competing phases, each relaxed within its symmetry and searched for lower magnetic states in small cells. Those phases were picked from lists of known and predicted crystals by earlier calculations and learned potentials' estimates, so one may have been missed. Unmeasured cells that seem to be only the host with a little of the guest weren't counted.", "Between the charges +3 and −1 this C's Bader charge changes by only 0.01 e, so the carriers that make that difference probably lie mostly on the host's atoms."], "on HSE06": ["Our DFT code then relaxed the perfect cell and six of the defect's structures in HSE06, on the same lattice. The perfect cell's atoms moved by up to 0.02 Å, which gained 0.08 eV, and the defect's structures were given the same moves beforehand. The valence-band top and the gap of 5.43 eV are HSE06's by our DFT code for the crystal's own cell, whose atoms were relaxed likewise, but on a k-mesh and with its symmetry kept. That narrowed the gap by 0.01 eV.", "At each structure's end our DFT code searched for a lower electronic state, with the net spin free. The atoms were held in that search, so it can miss a state that is lower only once they have moved. For the states that count it found none more than 0.03 eV lower.", "With r²SCAN, VASP also relaxed the states that are stable or nearly so in a larger supercell, of 190 atoms whose images lie 13.7 Å apart, and corrected them likewise. That changed their energies by −0.08 eV at +3, −0.08 eV at +2, −0.02 eV at +1, −0.05 eV at 0 and −0.08 eV at −1. HSE06 wasn't run in that cell, and its energies at those charges are given the same changes. Any other charge takes the change of the nearest one that was repeated without a trapped carrier. Where its own hole is spread and not trapped, that state takes the change of the one without it.", "As the Fermi level rises through the gap, the defect's charge goes from +3 to −1. (+3/−1) lies 1.81 eV above the valence-band top and 3.62 eV below the conduction-band bottom. It takes more than one electron at once (negative U), and there the charge +2 lies 0.35 eV higher, +1 lies 1.54 eV higher and 0 lies 0.46 eV higher.", "Counting from the valence-band top, the study from r²SCAN's energies, in HSE06's gap of 5.44 eV on r²SCAN's structure, has (+3/−1) at 1.69 eV.", "At a charge of −1, it has 3 O at 1.29 Å, where Ta had 6 O at 1.90 to 2.07 Å (of which 3 O are now 3.07 Å away), and lies 1.1 Å off the site. At a charge of +3, it has 3 O at 1.29 Å, where Ta had 6 O at 1.90 to 2.07 Å (of which 3 O are now 2.82 to 2.98 Å away), and lies 1.2 Å off the site, and one O atom has moved 1.7 Å off its site, and two O have formed a bond of 1.40 Å.", "The defect's own relaxation in HSE06 gained 0.05 eV at +3, 0.05 eV at +2, 0.03 eV at +1, 0.03 eV at 0 and 0.01 eV at −1.", "The following capture's numbers are only for information, and aren't settled, since one of its two states isn't counted as stable. At a charge of 0 the defect can capture an electron from the conduction-band bottom, which frees 4.08 eV. The atoms then move, by 3.7 amu^½ Å in mass-weighted distance, and give 1.83 eV to phonons, so the emission peaks at 2.24 eV. Of that relaxation, 0.37 eV is the correction for the cell's size, mostly for the ions' polarisation beyond it. The motion and its forces are only those within the cell. By the forces that set off that motion, the phonons' mean energy is 62 meV, and so the Huang–Rhys factor is 30. That makes the band 0.79 eV wide at half its height in the cold, and 0.87 eV at 300 K. The two states' parabolas cross 0.69 eV up, which is the classical barrier to capture without light. Any error in HSE06's gap passes into these energies. This capture is at the level (0/−1), 1.35 eV above the valence-band top and 4.08 eV below the conduction-band bottom. That isn't among the levels above, since the state at a charge of 0 misses being stable by 0.46 eV where it comes nearest. In that state, with one unpaired electron and 80% of the atoms' spin on one O, it has 3 O at 1.29 Å, where Ta had 6 O at 1.90 to 2.07 Å (of which 3 O are now 3.05 to 3.23 Å away), and lies 1.1 Å off the site.", "In such a compound of Ta, HSE06's gap may be too wide as well as too narrow, and the levels' depths err with it.", "At a charge of +3, some of the holes are in a bond between the host's own O atoms. In HSE06 the lowest such bond that we found in the perfect crystal, calculated likewise, has its own level (+2/0) 0.88 eV above the valence-band top. To move two of the defect's holes into one far away would cost 3.39 eV at +3. The perfect crystal wasn't tried with several such bonds, which may attract each other, so a level at which a second one forms may still be the host's."], "on DD-RSH-CAM": ["Our DFT code then relaxed the perfect cell and six of the defect's structures in DD-RSH-CAM, on the same lattice. The perfect cell's atoms moved by up to 0.04 Å, which gained 0.30 eV, and the defect's structures were given the same moves beforehand. The valence-band top and the gap of 6.54 eV are DD-RSH-CAM's by our DFT code for the crystal's own cell, whose atoms were relaxed likewise, but on a k-mesh and with its symmetry kept. That narrowed the gap by 0.01 eV. DD-RSH-CAM's share of exact exchange falls from 100% at short range to 22% at long range, which is the inverse of the crystal's electronic permittivity, and is half way between at 0.3 Å. Where a band edge is made of d levels whose shell isn't full, DD-RSH-CAM's gap can be far too wide: by 1 to 3 eV in the monoxides from MnO to NiO (Liu et al., 2020, J. Phys.: Condens. Matter 32, 015502). In our tests it is 0.7 eV too wide in TiO₂, whose shell is empty, and in LiCoO₂, whose cobalt has no moment, it is 6.5 eV where HSE06 gives 4.2.", "At each structure's end our DFT code searched for a lower electronic state, with the net spin free. The atoms were held in that search, so it can miss a state that is lower only once they have moved. For the states that count it found none more than 0.03 eV lower.", "With r²SCAN, VASP also relaxed the states that are stable or nearly so in a larger supercell, of 190 atoms whose images lie 13.7 Å apart, and corrected them likewise. That changed their energies by −0.08 eV at +3, −0.08 eV at +2, −0.02 eV at +1, −0.05 eV at 0 and −0.08 eV at −1. DD-RSH-CAM wasn't run in that cell, and its energies at those charges are given the same changes. Any other charge takes the change of the nearest one that was repeated without a trapped carrier. Where its own hole is spread and not trapped, that state takes the change of the one without it.", "As the Fermi level rises through the gap, the defect's charge goes from +3 to −1. (+3/−1) lies 2.61 eV above the valence-band top and 3.93 eV below the conduction-band bottom. It takes more than one electron at once (negative U), and there the charge +2 lies 0.22 eV higher, +1 lies 1.65 eV higher and 0 lies 0.23 eV higher.", "Counting from the valence-band top, the study from r²SCAN's energies, in HSE06's gap of 5.4 eV, has (+3/−1) at 1.69 eV. That puts (+3/−1) 3.75 eV below HSE06's conduction-band bottom.", "At a charge of −1, it has 3 O at 1.27 Å, where Ta had 6 O at 1.90 to 2.07 Å (of which 3 O are now 3.12 Å away), and lies 1.1 Å off the site, and one Li atom has moved 0.7 Å towards the defect's site. At a charge of +3, it has 3 O at 1.27 Å, where Ta had 6 O at 1.90 to 2.07 Å (of which 3 O are now 2.88 to 3.03 Å away), and lies 1.2 Å off the site, and one O atom has moved 1.7 Å off its site, and two O have formed a bond of 1.38 Å.", "The defect's own relaxation in DD-RSH-CAM gained 0.13 eV at +3, 0.14 eV at +2, 0.12 eV at +1, 0.15 eV at 0 and 0.07 eV at −1.", "The following capture's numbers are only for information, and aren't settled, since one of its two states isn't counted as stable. At a charge of 0 the defect can capture an electron from the conduction-band bottom, which frees 4.16 eV. The atoms then move, by 3.5 amu^½ Å in mass-weighted distance, and give 1.99 eV to phonons, so the emission peaks at 2.18 eV. Of that relaxation, 0.39 eV is the correction for the cell's size, mostly for the ions' polarisation beyond it. The motion and its forces are only those within the cell. By the forces that set off that motion, the phonons' mean energy is 63 meV, and so the Huang–Rhys factor is 32. That makes the band 0.83 eV wide at half its height in the cold, and 0.91 eV at 300 K. The two states' parabolas cross 0.60 eV up, which is the classical barrier to capture without light. Any error in DD-RSH-CAM's gap passes into these energies. This capture is at the level (0/−1), 2.38 eV above the valence-band top and 4.16 eV below the conduction-band bottom. That isn't among the levels above, since the state at a charge of 0 misses being stable by 0.23 eV where it comes nearest. In that state, with one unpaired electron and 85% of the atoms' spin on one O, it has 3 O at 1.27 Å, where Ta had 6 O at 1.90 to 2.07 Å (of which 3 O are now 3.09 to 3.23 Å away), and lies 1.1 Å off the site.", "At a charge of +3, some of the holes are in a bond between the host's own O atoms. In DD-RSH-CAM the lowest such bond that we found in the perfect crystal, calculated likewise, has its own level (+2/0) 1.66 eV above the valence-band top. To move two of the defect's holes into one far away would cost 3.55 eV at +3. The perfect crystal wasn't tried with several such bonds, which may attract each other, so a level at which a second one forms may still be the host's."]}, "run_times": ["HSE06 single point, with a search for lower states, in our DFT code, 2 runs (80 atoms): 187 to 491 s each on 8 vCPUs (AMD EPYC, Intel Xeon).", "HSE06 relaxation, with a search for lower states, in our DFT code, 7 runs (80 atoms): 590 to 2,821 s each on 8 vCPUs (AMD EPYC, Intel Xeon).", "HSE06 band edges of the host in our DFT code (10 atoms): 16 s on 16 vCPUs (AMD EPYC).", "HSE06 relaxation of the host's own cell in our DFT code (10 atoms): 72 s on 8 vCPUs (Intel Xeon).", "HSE06 band edges of the host in our DFT code (10 atoms): 183 s on 8 vCPUs (Intel Xeon).", "DD-RSH-CAM single point, with a search for lower states, in our DFT code, 2 runs (80 atoms): 902 to 1,283 s each on 8 vCPUs (Intel Xeon).", "DD-RSH-CAM relaxation, with a search for lower states, in our DFT code, 7 runs (80 atoms): 509 to 2,613 s each on 8 vCPUs (AMD EPYC, Intel Xeon).", "DD-RSH-CAM band edges of the host in our DFT code (10 atoms): 32 s on 16 vCPUs (AMD EPYC).", "DD-RSH-CAM relaxation of the host's own cell in our DFT code (10 atoms): 115 s on 8 vCPUs (AMD EPYC).", "DD-RSH-CAM band edges of the host in our DFT code (10 atoms): 120 s on 8 vCPUs (AMD EPYC).", "HSE06 single point of a reference in our DFT code, 2 runs (1 to 4 atoms): 24 to 27 s each on 8 vCPUs (AMD EPYC).", "r²SCAN single point, with a search for lower states, in our DFT code, 3 runs (80 atoms): 47 to 102 s each on 8 vCPUs (AMD EPYC, Intel Xeon).", "r²SCAN single point of a reference in our DFT code, 2 runs (1 to 4 atoms): 4 s each on 8 vCPUs (AMD EPYC).", "G₀W₀ of the host in our DFT code (10 atoms): 7 s on 16 vCPUs (AMD EPYC).", "G₀W₀ of a doped supercell in our DFT code, 3 runs (80 atoms): 169 to 173 s each on 16 vCPUs (Intel Xeon)."]}